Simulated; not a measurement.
{"formula": "La5Ru3", "space_group": "P-1", "property": "Bader charges", "method": {"name": "r²SCAN, with Bader's analysis of the density", "program": "our DFT code", "known_error": "In our tests on over 100 crystals, our DFT code's and VASP's mean charges of an element differed by 0.01 e in the median, and by about 0.3 e at most, in perchlorates, where our DFT code's match a calculation with all the electrons."}, "notes": ["Sites are numbered by element in the order of the structure's list, and are given only where an element's atoms differ by 0.05 e or more.", "A Bader charge is not an oxidation state: in a salt it's usually smaller, and in an alloy it also counts how the atoms share the space.", "Our own script averages the atoms' charges, and gives any maximum of the density on a bond between two like atoms of a non-metal or metalloid to those atoms.", "Electrons between the atoms, as in an electride, count as an atom's unless the density has a maximum there."], "caution": "The crystal's structure or ground state is in some doubt; see the notes after the results.", "values": {"mean_charges_e": {"La": 0.99, "Ru": -1.65}, "charges_of_unlike_sites_e": {"La1": 1.06, "La2": 1.05, "La3": 0.88, "La4": 1.14, "La5": 0.84, "Ru1": -1.6, "Ru2": -1.52, "Ru3": -1.85}, "mean_basin_volumes_Å3": {"La": 25.7, "Ru": 29.0}}, "structure": {"cell": {"a": 6.472, "b": 7.561, "c": 9.082, "alpha": 88.36, "beta": 78.72, "gamma": 81.21}, "sites": [["La", "2i", 0.0158, 0.2989, 0.3472], ["La", "2i", 0.1144, 0.834, 0.2413], ["La", "2i", 0.2694, 0.4194, 0.9618], ["La", "2i", 0.4028, 0.8855, 0.8104], ["La", "2i", 0.4415, 0.288, 0.5658], ["Ru", "2i", 0.0483, 0.177, 0.0288], ["Ru", "2i", 0.2465, 0.0047, 0.5047], ["Ru", "2i", 0.3954, 0.49, 0.2711]], "relaxed_in": "r²SCAN", "starting_structure": "a calculated one from the Alexandria database"}, "ground_state": {"method": "r²SCAN", "program": "our DFT code", "energy_above_hull_meV_per_atom": 33, "magnetic_order": "none"}, "notes_on_the_results": {"notes": ["The remaining notes are on the crystal's structure and ground state.", "Started from a learned potential's guess instead, DFT relaxes the crystal into another form, with space group P-1 and 27.23 Å³ per atom, which is 4 meV per atom lower."]}, "run_times": {"this_property": ["Our DFT code, r²SCAN single point with Bader charges (16 atoms, 240 k-points): 63 s on 16 vCPUs (AMD EPYC)."]}}